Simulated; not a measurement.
{"formula": "MgRh2P2", "space_group": "I4/mmm", "property": "relaxed structure and formation energy", "method": {"name": "r²SCAN", "program": "dft", "known_error": "On compounds other than oxides and halides in our tests, it missed measured formation enthalpies by 0.06 eV per atom and volumes by 1.6% on average. Its competing phases and elements may have used any of our builds. Put on one zero, their energies agreed within 0.13 meV per atom in nine of ten, but about one magnetic run in fifty ended in another state."}, "notes": ["A learned potential took the relaxation's first steps, and DFT finished it. No distortion of lower symmetry was looked for, except any that an order of spins or orbitals brings, so the crystal may be unstable against one.", "The hull is built from a list of measured and predicted phases of these elements, in the same method. Most of those were relaxed by a learned potential and then loosely by DFT, which in a few left the potential's cell as it was.", "In our tests the cohesive energies of 22 transition metals missed by 0.4 eV per atom on average, and a compound carries its elements' errors in proportion.", "The states at the Fermi level are averaged over about 0.1 eV.", "The formation energy is relative to hcp Mg, fcc Rh and black P (measured enthalpies usually start from red P or else from white P, which lies higher).", "Our list of phases has no other structure of this formula, so none was compared."], "structure": {"cell": {"a": 4.006, "c": 9.21}, "sites": [["Mg", "2a", 0, 0, 0], ["Rh", "4d", 0, 0.5, 0.25], ["P", "4e", 0, 0, 0.3842]], "relaxed_in": "r²SCAN", "before_relaxation": {"source": "a calculated one from the Alexandria database", "space_group": "I4/mmm", "cell": {"a": 4.06, "c": 9.195}, "sites": [["Mg", "2a", 0, 0, 0], ["Rh", "4d", 0, 0.5, 0.25], ["P", "4e", 0, 0, 0.3833]]}}, "values": {"formation_energy_eV_per_atom": -0.754, "energy_above_hull_meV_per_atom": 76, "cohesive_energy_eV_per_atom": 4.63, "band_gap_eV": 0.0, "states_at_fermi_level_per_eV_per_atom": 0.24, "unenhanced_sommerfeld_coefficient_mJ_per_K2_per_mol_of_atoms": 0.57, "density_g_per_cm3": 6.56, "volume_Å3_per_atom": 14.78, "magnetic_order": "none", "dimensions_of_bonding": 3, "is_polar": false, "nearest_neighbours_Å": {"P–P": 2.13, "Rh–P": 2.35, "Mg–P": 3.03}, "neighbours": {"Mg": "8 P at 3.03 Å and 8 Rh at 3.05 Å [2 more P at 3.54 Å]", "Rh": "4 P at 2.35 Å, 4 Rh at 2.83 Å and 4 Mg at 3.05 Å [RhP₄ tetrahedron, angles 106 to 117°]", "P": "1 P at 2.13 Å, 4 Rh at 2.35 Å and 4 Mg at 3.03 Å"}, "lowest_mixture_of_other_formulas": [{"formula": "Mg4Rh7P6", "space_group": "Im-3m", "share_of_atoms": 0.85, "formation_energy_eV_per_atom": -0.845, "structure_is_from": "the Materials Project"}, {"formula": "RhP2", "space_group": "P2_1/c", "share_of_atoms": 0.15, "formation_energy_eV_per_atom": -0.741, "structure_is_from": "the Materials Project"}], "energy_above_that_mixture_meV_per_atom": 76}, "notes_on_the_results": {"notes": ["Through its 8 P, Mg shares faces with 4 Mg, edges with 4 Mg and 8 Rh, and corners with 16 Rh. Through its 4 P, Rh shares edges with 4 Mg and 4 Rh, and corners with 8 Mg and 4 Rh (Rh–P–Rh 117°).", "The relaxed crystal is itself among the listed phases, one built by analogy with a form of CaRh₂P₂.", "No lower state came from starting with parallel spins.", "It has no gap, as the valence and conduction bands overlap, by at least 0.37 eV."]}, "run_times": {"relaxation_and_ground_state": ["The learned potential PET-MAD, first guess at the structure, which DFT may not use (5 atoms): 11 s on 4 vCPUs (Intel Xeon).", "r²SCAN single point, 5 runs (5 atoms): from 4 s (512 k-points, light settings) to 8 s (512 k-points, spin-polarised, light settings) on 4 vCPUs (AMD EPYC), summing to 31 s.", "r²SCAN relaxation, 2 runs (5 atoms): 8 s (512 k-points, 6 steps) and 12 s (1,152 k-points, 4 steps) on 4 vCPUs (AMD EPYC).", "r²SCAN single point with band energies, 3 runs (5 atoms, 600 k-points): from 6 s (bands at 55 k-points) to 12 s (bands at 284 k-points) on 4 vCPUs (AMD EPYC), summing to 25 s.", "r²SCAN single point with band energies (5 atoms, 600 k-points, bands at 849 k-points): 8 s on 16 vCPUs (AMD EPYC).", "Together these used 7.9 vCPU-minutes."]}}